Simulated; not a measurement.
{"material": "amorphous SiO₂/largely crystalline HfO₂ with an oxide layer of 75% Mo and 25% V", "family": "dipole layers between amorphous silica and largely crystalline hafnia", "design": {"dopant": "V", "codopant": "Mo", "share": 75}, "added_cations_1e14_per_cm2": {"Mo": 5.44, "V": 1.81}, "method": "Learned potentials made this structure. NEP89 quenched the two films, and PET-MAD relaxed them, and then, with every mass set to 25 u, melted the middle of the stack at 5000 K, held it at 3200 K for 4.5 ps, cooled it to 1400 K in 9 ps and then to 100 K, and relaxed it. r²SCAN at 500 eV (PAW, Γ point, dipole correction) then relaxed it for up to 12 steps, towards 0.12 eV/Å. Atoms tagged 0 stayed where the potentials put them, and those tagged 2 moved as one body. The undoped stacks' and crystalline oxides' values were calculated beforehand in the DFT code, with the same PAW files. A threshold shift is the vacuum step of a blank, which is the same stack with a layer of HfO₂, less this stack's.", "check_against_measurements": "This method missed its check: for six elements, differences between mean shifts were 0.32 V off, where 0.25 was allowed and predicting no change gives 0.44. That supports a large change's direction, and not its size. The other quantities are unchecked. No measured shift was compared for Mo. No measured shift was compared for V.", "limits": "There is no silicon channel, gate metal or fixed charge, and the layer was put at the interface by hand. The potentials have no explicit long-range electrostatics. PET-MAD's energies favour large dipoles more than r²SCAN's do, so it probably exaggerates differences between layers. The slab's free faces can set its gap. The melt's height is fixed by an assumed volume for each oxide, which the added thickness mostly repeats.", "note": "This is one small glass. Its step scatters from glass to glass by 0.6 to 1.2 V, depending on the layer, so only the mean of many is a prediction. A state's shares are as the DFT code divides it among the atoms, and another division would give other shares.", "zero_of_the_shifts": "The blank only adds HfO₂ to HfO₂, which should shift nothing, yet its vacuum step lies 0.26 ± 0.05 V from that of the stack with no layer, for an unknown cause. So the zero of these shifts is unsure by about that much, and those from the blank were mostly more negative than the measured ones. This layer's mean shift is negative from the blank and positive from the stack with no layer, so the calculation doesn't show which way it moves a threshold.", "threshold_shift_of_all_cells_V": {"mean": -0.216, "standard_error": 0.086, "cells": 121, "mean_from_the_stack_with_no_layer": 0.033}, "r2SCAN": {"vacuum_step_hafnia_less_silica_eV": -0.988, "slab_gap_eV": 1.985, "highest_filled_state_shares": {"O": 0.95, "Si": 0.0, "Hf": 0.05, "Mo": 0.0, "V": 0.0}, "lowest_empty_state_shares": {"O": 0.36, "Si": 0.03, "Hf": 0.0, "Mo": 0.61, "V": 0.0}, "threshold_shift_V": -0.907, "largest_force_left_eV_per_angstrom": 0.116, "dopants": {"Mo": {"effective_coordination_number": 4.17, "oxygen_bond_angstrom": 1.797, "share_of_its_oxygens_on_Si": 0.33, "share_of_its_oxygens_on_Hf": 0.33}, "V": {"effective_coordination_number": 4.08, "oxygen_bond_angstrom": 1.733, "share_of_its_oxygens_on_Si": 0.11, "share_of_its_oxygens_on_Hf": 0.33}}, "Si_O_Si_bridges": 43, "oxygens_on_one_Si": 10, "O_O_bonds": 0}, "structure_from_the_learned_potentials": {"cell_angstrom": [10.5, 10.5, 31.0], "elements": "O O O O Si Si O Si Si Si Si O O Si O O O O Si O O O Si O O O Si Si O Si Si Si Si O O O O Si O O O Si O Si O O O O Si O O O O O O Si Si O Si O O O O O Si O O O O Si O O Hf O O O O O O O O O O O O O O Hf O Hf O Hf O O Hf O O O O O Hf Hf O Hf O O O O O Hf O Hf Hf Hf O Hf O Hf O Hf O O O O O O Hf Hf Hf O Hf O O O Hf Hf Hf O O O O Hf Hf O Mo Mo O O Mo Mo O O O O Mo O O O O O O Mo V O O O O O O O O V O O O", "tags": "1110011010111111010010010010010001010111011110111000001101001110101001011121111211222112221122121211212122222221122212121212111222121121211211121111111111111111111111111111111", "positions_angstrom": [[0.854, 4.518, 11.187], [9.795, 6.249, 13.589], [0.83, 6.859, 9.977], [1.158, 9.436, 7.482], [10.282, 9.322, 8.289], [6.842, 8.298, 13.727], [2.737, 3.258, 12.33], [3.871, 9.848, 6.797], [1.469, 4.244, 12.63], [7.702, 5.45, 6.748], [3.74, 0.272, 9.68], [3.552, 8.612, 13.199], [8.042, 9.382, 13.752], [8.415, 5.621, 14.095], [0.803, 4.318, 20.914], [7.914, 4.542, 13.001], [6.388, 6.367, 6.549], [9.449, 1.09, 13.729], [8.786, 3.986, 9.141], [4.925, 8.612, 6.627], [10.235, 4.633, 9.019], [4.45, 1.598, 9.118], [5.206, 7.167, 7.31], [6.938, 1.073, 12.847], [5.641, 7.363, 8.875], [8.546, 9.056, 5.709], [1.011, 8.249, 10.76], [4.771, 2.083, 7.605], [7.656, 3.997, 6.014], [0.956, 5.28, 9.787], [1.164, 9.407, 5.871], [3.706, 4.853, 8.205], [9.131, 0.048, 6.112], [4.88, 4.856, 9.322], [3.899, 6.18, 7.269], [8.191, 3.586, 10.569], [9.299, 10.493, 7.741], [7.161, 4.29, 11.616], [4.276, 1.266, 12.616], [0.65, 8.026, 12.32], [9.624, 7.906, 7.828], [7.977, 0.485, 13.944], [1.536, 1.019, 12.945], [5.652, 2.063, 12.933], [4.772, 9.953, 10.663], [0.422, 7.996, 5.463], [2.593, 0.962, 10.628], [4.339, 6.715, 11.076], [5.483, 6.18, 10.018], [3.931, 3.467, 7.373], [6.352, 2.299, 7.473], [4.395, 0.877, 6.562], [0.125, 0.099, 5.405], [2.744, 9.601, 5.612], [8.535, 4.858, 15.502], [0.398, 1.755, 13.831], [9.46, 7.758, 6.192], [8.535, 7.678, 19.588], [7.792, 2.586, 6.819], [8.871, 6.288, 5.972], [6.719, 5.704, 10.937], [5.903, 3.308, 11.931], [7.326, 6.831, 14.136], [8.246, 1.367, 5.83], [2.78, 1.639, 12.096], [8.867, 2.793, 8.03], [0.397, 3.337, 13.476], [2.251, 5.004, 8.904], [7.91, 5.144, 8.354], [0.744, 6.952, 13.557], [3.472, 9.816, 8.385], [0.097, 9.307, 9.896], [1.93, 2.728, 20.111], [5.812, 7.923, 20.136], [1.482, 9.487, 25.592], [5.368, 7.83, 17.499], [7.782, 5.778, 17.998], [10.275, 2.148, 19.978], [5.571, 4.565, 19.625], [6.725, 5.988, 25.595], [3.345, 9.381, 21.868], [3.02, 2.658, 21.941], [1.797, 7.736, 23.775], [9.54, 9.492, 25.542], [9.536, 5.996, 25.55], [3.485, 10.024, 19.42], [3.026, 7.522, 19.901], [5.577, 0.739, 25.164], [4.327, 4.246, 23.582], [8.169, 5.992, 24.073], [9.359, 3.217, 17.323], [4.318, 7.508, 21.482], [4.327, 0.739, 23.577], [7.053, 4.241, 23.779], [1.701, 5.917, 19.645], [7.052, 0.74, 23.779], [1.965, 4.158, 15.864], [4.283, 5.999, 25.54], [5.698, 5.934, 21.7], [3.014, 4.472, 19.792], [5.581, 4.24, 25.167], [4.055, 0.86, 21.233], [7.051, 7.74, 23.782], [4.382, 4.306, 21.394], [1.8, 0.739, 23.775], [9.579, 0.74, 23.589], [9.539, 2.49, 25.544], [6.726, 9.49, 25.595], [1.798, 4.243, 23.769], [2.915, 9.488, 24.059], [4.284, 9.491, 25.532], [9.945, 0.556, 21.538], [1.752, 9.196, 20.288], [0.334, 0.738, 25.17], [9.578, 4.243, 23.59], [5.577, 7.74, 25.168], [3.759, 2.016, 16.206], [0.335, 4.239, 25.171], [1.739, 0.789, 20.776], [0.332, 7.737, 25.173], [0.572, 9.42, 22.059], [1.481, 5.985, 25.593], [8.437, 9.672, 21.934], [1.482, 2.492, 25.586], [0.678, 7.304, 20.661], [5.643, 2.668, 21.618], [6.172, 2.608, 19.731], [2.918, 5.99, 24.062], [8.167, 9.49, 24.071], [4.284, 2.491, 25.531], [7.009, 5.98, 20.115], [6.726, 2.49, 25.591], [5.778, 0.431, 20.25], [0.913, 1.58, 15.383], [8.169, 2.49, 24.07], [9.529, 8.018, 21.459], [2.916, 2.492, 24.057], [3.109, 5.936, 21.957], [4.005, 2.201, 19.656], [9.58, 7.737, 23.589], [8.533, 6.067, 21.756], [9.406, 4.101, 21.423], [5.308, 9.459, 18.918], [4.326, 7.739, 23.579], [5.753, 1.565, 16.145], [8.921, 9.11, 18.351], [2.968, 8.582, 16.337], [2.58, 8.676, 10.737], [4.253, 8.468, 11.676], [4.556, 7.873, 15.933], [1.126, 7.71, 14.91], [1.784, 5.694, 13.275], [7.891, 1.637, 19.097], [2.117, 6.313, 17.579], [2.089, 2.57, 16.389], [6.052, 8.324, 12.303], [10.266, 6.436, 16.546], [8.934, 8.486, 16.788], [9.71, 0.422, 17.692], [5.246, 0.101, 16.975], [8.773, 2.328, 22.016], [9.254, 5.167, 17.289], [1.356, 7.541, 16.742], [6.175, 2.654, 17.395], [1.556, 2.472, 18.073], [5.737, 8.807, 14.825], [10.423, 5.192, 18.682], [7.92, 4.11, 20.108], [0.861, 8.552, 18.0], [7.326, 9.787, 18.429], [7.361, 0.887, 15.429], [9.385, 1.892, 18.451], [4.379, 6.304, 15.359], [5.561, 2.505, 14.503], [10.098, 9.693, 19.896]]}, "structure_after_r2SCAN": {"cell_angstrom": [10.5, 10.5, 31.0], "elements": "O O O O Si Si O Si Si Si Si O O Si O O O O Si O O O Si O O O Si Si O Si Si Si Si O O O O Si O O O Si O Si O O O O Si O O O O O O Si Si O Si O O O O O Si O O O O Si O O Hf O O O O O O O O O O O O O O Hf O Hf O Hf O O Hf O O O O O Hf Hf O Hf O O O O O Hf O Hf Hf Hf O Hf O Hf O Hf O O O O O O Hf Hf Hf O Hf O O O Hf Hf Hf O O O O Hf Hf O Mo Mo O O Mo Mo O O O O Mo O O O O O O Mo V O O O O O O O O V O O O", "tags": "1110011010111111010010010010010001010111011110111000001101001110101001011121111211222112221122121211212122222221122212121212111222121121211211121111111111111111111111111111111", "positions_angstrom": [[0.844, 4.584, 11.209], [9.888, 6.37, 13.687], [0.873, 6.888, 9.965], [1.158, 9.436, 7.482], [10.282, 9.322, 8.289], [6.872, 8.46, 13.781], [2.782, 3.339, 12.273], [3.871, 9.848, 6.797], [1.53, 4.33, 12.624], [7.702, 5.45, 6.748], [3.747, 0.27, 9.69], [3.555, 8.714, 13.187], [8.065, 9.556, 13.858], [8.475, 5.776, 14.141], [0.917, 4.456, 20.898], [8.031, 4.691, 13.013], [6.388, 6.367, 6.549], [9.557, 1.215, 13.817], [8.786, 3.986, 9.141], [4.925, 8.612, 6.627], [10.234, 4.64, 9.034], [4.45, 1.598, 9.118], [5.206, 7.167, 7.31], [7.025, 1.257, 12.944], [5.641, 7.363, 8.875], [8.546, 9.056, 5.709], [1.07, 8.284, 10.74], [4.771, 2.083, 7.605], [7.656, 3.997, 6.014], [0.958, 5.305, 9.786], [1.164, 9.407, 5.871], [3.706, 4.853, 8.205], [9.131, 0.048, 6.112], [4.864, 4.882, 9.346], [3.899, 6.18, 7.269], [8.194, 3.628, 10.585], [9.299, 10.493, 7.741], [7.228, 4.391, 11.662], [4.358, 1.383, 12.643], [0.709, 8.086, 12.305], [9.624, 7.906, 7.828], [8.064, 0.66, 14.036], [1.637, 1.126, 13.032], [5.705, 2.201, 13.03], [4.813, 9.997, 10.654], [0.422, 7.996, 5.463], [2.636, 0.978, 10.679], [4.405, 6.76, 11.14], [5.487, 6.202, 10.037], [3.931, 3.467, 7.373], [6.352, 2.299, 7.473], [4.395, 0.877, 6.562], [0.125, 0.099, 5.405], [2.744, 9.601, 5.612], [8.507, 5.096, 15.596], [0.51, 1.873, 13.922], [9.46, 7.758, 6.192], [8.773, 7.79, 19.739], [7.792, 2.586, 6.819], [8.871, 6.288, 5.972], [6.76, 5.768, 10.926], [5.951, 3.459, 12.042], [7.394, 6.987, 14.094], [8.246, 1.367, 5.83], [2.853, 1.711, 12.118], [8.867, 2.793, 8.03], [0.5, 3.448, 13.54], [2.251, 5.004, 8.904], [7.91, 5.144, 8.354], [0.841, 7.045, 13.56], [3.472, 9.816, 8.385], [0.123, 9.324, 9.888], [2.156, 2.897, 20.18], [6.062, 8.152, 20.321], [1.717, 9.692, 25.738], [5.646, 8.038, 17.704], [7.885, 5.877, 18.12], [10.484, 2.179, 19.966], [5.741, 4.774, 19.757], [6.96, 6.193, 25.74], [3.574, 9.581, 22.052], [3.221, 2.873, 22.064], [2.032, 7.941, 23.921], [9.775, 9.696, 25.688], [9.771, 6.2, 25.695], [3.774, 10.192, 19.63], [3.239, 7.701, 20.043], [5.812, 0.944, 25.309], [4.562, 4.451, 23.728], [8.404, 6.197, 24.219], [9.625, 3.416, 17.356], [4.547, 7.709, 21.628], [4.562, 0.944, 23.723], [7.288, 4.446, 23.925], [1.873, 6.12, 19.717], [7.286, 0.945, 23.924], [2.417, 4.218, 15.733], [4.518, 6.204, 25.686], [5.915, 6.132, 21.834], [3.187, 4.692, 19.971], [5.816, 4.445, 25.312], [4.3, 1.091, 21.373], [7.286, 7.945, 23.927], [4.57, 4.522, 21.543], [2.035, 0.944, 23.921], [9.814, 0.945, 23.734], [9.774, 2.695, 25.69], [6.961, 9.695, 25.741], [2.032, 4.447, 23.915], [3.15, 9.693, 24.205], [4.519, 9.696, 25.678], [10.158, 0.727, 21.658], [2.017, 9.397, 20.536], [0.569, 0.943, 25.316], [9.813, 4.447, 23.736], [5.812, 7.944, 25.313], [3.863, 1.888, 16.312], [0.57, 4.444, 25.316], [1.992, 0.991, 20.919], [0.567, 7.942, 25.319], [0.799, 9.627, 22.241], [1.716, 6.19, 25.739], [8.677, 9.86, 22.048], [1.717, 2.697, 25.732], [0.919, 7.489, 20.816], [5.821, 2.867, 21.723], [6.382, 2.842, 19.836], [3.152, 6.195, 24.207], [8.402, 9.695, 24.217], [4.519, 2.696, 25.677], [7.197, 6.181, 20.239], [6.96, 2.695, 25.736], [6.03, 0.71, 20.372], [1.027, 1.747, 15.48], [8.404, 2.695, 24.215], [9.767, 8.193, 21.609], [3.151, 2.696, 24.203], [3.335, 6.154, 22.124], [4.179, 2.393, 19.751], [9.814, 7.942, 23.735], [8.743, 6.273, 21.914], [9.586, 4.333, 21.583], [5.605, 9.689, 19.078], [4.561, 7.943, 23.725], [5.885, 1.738, 16.271], [9.172, 9.158, 18.456], [3.152, 8.53, 16.438], [2.635, 8.713, 10.695], [4.3, 8.53, 11.698], [4.784, 7.91, 16.164], [1.309, 7.818, 14.887], [1.87, 5.785, 13.245], [8.062, 1.901, 19.028], [2.247, 6.409, 17.694], [2.291, 2.696, 16.425], [6.088, 8.494, 12.354], [10.512, 6.394, 16.443], [8.838, 8.398, 16.983], [9.869, 0.522, 17.745], [5.556, 0.256, 17.169], [9.042, 2.519, 22.121], [9.356, 5.294, 17.367], [1.427, 7.531, 16.709], [6.254, 2.915, 17.454], [1.776, 2.846, 18.118], [5.766, 8.892, 14.906], [10.459, 5.548, 18.777], [8.09, 4.293, 20.288], [0.775, 8.597, 17.818], [7.662, 9.97, 18.739], [7.502, 1.12, 15.515], [9.601, 2.021, 18.462], [4.734, 6.295, 15.706], [5.579, 2.616, 14.603], [10.4, 9.81, 20.008]]}, "run_times": ["melt and quench of 2 cells with the learned potential PET-MAD, 64 runs (175 atoms): 3,344 to 6,126 s each on 4 vCPUs (AMD EPYC, Intel Xeon).", "r²SCAN relaxation, 128 runs (175 atoms): 108 to 1,922 s each on 16 vCPUs (AMD EPYC, Intel Xeon).", "HSE06 single point, 3 runs (175 atoms): 608 to 1,364 s each on 16 vCPUs (AMD EPYC, Intel Xeon)."]}